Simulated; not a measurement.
{"formula": "C14H12N4PbS2", "space_group": "Pc", "property": "spin–orbit splittings at the band edges", "method": {"name": "r²SCAN with spin–orbit coupling", "program": "dft", "known_error": "In our tests on 11 semiconductors with no atom heavier than tellurium, r²SCAN's split-off energies were typically 5% under the measured ones (in Carrier and Wei, arXiv:cond-mat/0403409), while its gaps are usually too narrow, and its spin splittings have had only one test against measurement (Sakano et al., arXiv:1205.3005)."}, "notes": ["The bands, and so the gap, were made self-consistent with spin–orbit coupling, with no atom moved.", "Coordinates of k are in the reciprocal axes of the conventional cell.", "The remaining notes are on the crystal's structure and ground state.", "The gap in r²SCAN+rVV10 is typically 20 to 30% too narrow, by our tests."], "values": {"r²SCAN_gap_without_the_coupling_eV": 3.28, "r²SCAN_gap_with_the_coupling_eV": 3.23, "valence_top_at": "zone-boundary point k = (0.5, 0.5, 0)", "conduction_bottom_at": "near k = (0.08, 0, 0.08)", "valence_spin_splitting_meV": 0, "valence_spin_splitting_coefficient_α_eV_Å": "under 0.05", "conduction_spin_splitting_meV": 34, "conduction_spin_splitting_coefficient_α_eV_Å": 0.24}, "structure": {"cell": {"a": 11.221, "b": 5.608, "c": 14.122, "beta": 118.69}, "sites": [["Pb", "2a", 0.0051, 0.0929, 0.0067], ["C", "2a", 0.1537, 0.4352, 0.7065], ["C", "2a", 0.1479, 0.4552, 0.4426], ["C", "2a", 0.2519, 0.2956, 0.787], ["C", "2a", 0.313, 0.2977, 0.2152], ["C", "2a", 0.3873, 0.3678, 0.8361], ["C", "2a", 0.4176, 0.4244, 0.2974], ["C", "2a", 0.4933, 0.2362, 0.9318], ["C", "2a", 0.4833, 0.303, 0.0341], ["C", "2a", 0.5821, -0.0185, 0.1781], ["C", "2a", 0.5963, 0.195, 0.1337], ["C", "2a", 0.692, 0.1099, 0.7695], ["C", "2a", 0.7232, 0.3051, 0.1844], ["C", "2a", 0.8199, 0.4075, 0.5075], ["C", "2a", 0.828, 0.201, 0.2748], ["N", "2a", 0.0869, 0.3638, 0.9212], ["N", "2a", 0.1826, 0.3637, 0.1709], ["N", "2a", 0.8134, 0.0029, 0.8174], ["N", "2a", 0.8556, 0.4171, 0.9824], ["H", "2a", 0.0473, 0.3865, 0.6705], ["H", "2a", 0.2218, 0.1364, 0.8138], ["H", "2a", 0.3337, 0.1341, 0.1844], ["H", "2a", 0.3845, 0.2463, 0.0237], ["H", "2a", 0.4796, 0.0435, 0.9191], ["H", "2a", 0.5212, 0.3588, 0.3325], ["H", "2a", 0.4862, 0.1142, 0.6417], ["H", "2a", 0.4875, 0.4973, 0.0418], ["H", "2a", 0.5948, 0.2801, 0.9445], ["H", "2a", 0.6841, 0.2739, 0.8068], ["H", "2a", 0.7403, 0.4724, 0.1543], ["H", "2a", 0.9269, 0.2855, 0.3155], ["S", "2a", 0.2266, 0.2026, 0.4653], ["S", "2a", 0.7708, 0.1665, 0.5415]], "relaxed_in": "r²SCAN+rVV10", "starting_structure": "a measured one from the Crystallography Open Database"}, "ground_state": {"method": "r²SCAN+rVV10", "program": "dft", "energy_above_hull_meV_per_atom": 222, "magnetic_order": "none"}, "notes_on_the_results": {"notes": ["Without the coupling, neither edge is a threefold level that lies clear of the other bands, so no split-off energy is given.", "Spins at the valence edge: the band's two branches lie within 1 meV of each other. Near the zone-boundary point k = (0.5, 0.5, 0) they have no splitting that is linear in k, or one with a coefficient under 0.05 eV Å. The fit gives about 0.017, which is too small to be resolved here.", "Spins at the conduction edge: the band's two branches lie 34 meV apart. The edge lies 0.082 Å⁻¹ from Γ, where time reversal makes them meet, and 9.7 meV lower than the band there. Near Γ they part by 2αk, with a linear coefficient α of 0.24 eV Å along [1 0 1], 0.06 along [0 1 0], and next to nothing at right angles to both. The spins keep mostly to one axis, along [0 1 0]. Their component along it makes up 94% of their squared length, with each direction of k weighted by its splitting squared. Rashba's pattern makes up 68% of the spins' squared length, with the same weights.", "The remaining notes are on the crystal's structure and ground state.", "Its volume ends 6% smaller than in the measured structure from which it began. The calculation leaves out thermal and zero-point expansion."]}, "run_times": {"this_property": ["r²SCAN single point, 2 runs (66 atoms): 13 s (12 k-points) and 43 s (48 k-points) on 16 vCPUs (AMD EPYC).", "r²SCAN single point with band energies, 2 runs (66 atoms, 12 k-points): 32 s (bands at 22 k-points) and 61 s (bands at 62 k-points) on 16 vCPUs (AMD EPYC).", "r²SCAN+SOC single point with band energies (66 atoms, 12 k-points, with a search for the band edges over many further k-points): 4.0 min on 16 vCPUs (AMD EPYC).", "Together these used 1.7 vCPU-hours."]}}